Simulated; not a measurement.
{"formula": "K4CaNp3O12", "space_group": "Im-3m", "property": "Bader charges", "method": {"name": "r²SCAN+U (U = 1 eV on Np), with Bader's analysis of the density", "program": "our DFT code", "known_error": "In our tests on over 100 crystals, our DFT code's and VASP's mean charges of an element differed by 0.01 e in the median, and by about 0.3 e at most, in perchlorates, where our DFT code's match a calculation with all the electrons."}, "notes": ["A Bader charge is not an oxidation state: in a salt it's usually smaller, and in an alloy it also counts how the atoms share the space.", "Our own script averages the atoms' charges, and gives any maximum of the density on a bond between two like atoms of a non-metal or metalloid to those atoms.", "The values leave out spin–orbit coupling.", "The remaining notes are on the crystal's structure and ground state.", "The ground state's moments on neptunium are the spins alone, without the orbital moments that spin–orbit coupling brings. The real moments on neptunium, and their order, may be quite different, or they may vanish.", "With spin–orbit coupling a gap in r²SCAN+U is usually too narrow, so it needn't be nearer the real one than the gap without.", "r²SCAN+U can choose the wrong magnetic order, or give one to a crystal that really has none."], "caution": "The crystal's structure or ground state is in some doubt; see the notes after the results.", "structure": {"cell": {"a": 8.538}, "sites": [["K", "8c", 0.25, 0.25, 0.25], ["Ca", "2a", 0, 0, 0], ["Np", "6b", 0, 0.5, 0.5], ["O", "12d", 0.25, 0, 0.5], ["O", "12e", 0.2742, 0, 0]], "relaxed_in": "r²SCAN+U (U = 1 eV on Np)", "starting_structure": "a calculated one from the Alexandria database"}, "values": {"mean_charges_e": {"K": 0.86, "Ca": 1.63, "Np": 2.83, "O": -1.13}, "mean_basin_volumes_Å3": {"K": 18.4, "Ca": 11.9, "Np": 13.9, "O": 15.3}}, "ground_state": {"method": "r²SCAN+U", "program": "our DFT code", "energy_above_hull_meV_per_atom": 0, "magnetic_order": "antiferromagnetic"}, "notes_on_the_results": {"notes": ["The remaining notes are on the crystal's structure and ground state.", "The ground state's band edges weren't searched for again with spin–orbit coupling, so its gap with that may be too wide."]}, "run_times": {"this_property": ["Our DFT code, r²SCAN+U single point with Bader charges (40 atoms, 54 k-points, spin-polarised): 39 s on 16 vCPUs (Intel Xeon)."]}}